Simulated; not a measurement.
{"formula": "Ba2InGa3Al4", "space_group": "P-4m2", "property": "surface energy and work function", "of": {"face": "(0 0 1)", "terminations": ["half a plane of Ba, with Ga at 1.31 Å beneath it as cut", "half a plane of Ba, with Al at 1.31 Å beneath it as cut"]}, "method": {"name": "r²SCAN on a slab", "program": "dft", "known_error": "In our r²SCAN tests, work functions were 0.2 eV too low on average and up to 0.7 (37 faces of 16 crystals), and five elements' mean surface energies within 21% of measurement; compounds' are untested."}, "notes": ["The surface stress is rough: in our test on one face of a metal, it went from 0.8 to 1.9 N/m with the mesh and the thickness.", "The cut leaves half of one plane on each side, and a face that ends in a whole plane can have very different values.", "The cut breaks 18.8 Ba–Al (3.51 to 3.57 Å), 14.1 Ba–Ga (3.52 to 3.65 Å), 4.7 Ba–In (3.65 Å) and 4.7 Ga–Al (2.62 Å) bonds per nm², for the two new faces together.", "The slab's two sides differ, so its energy and stress are their means, and any pair of numbers is in the order of the terminations.", "The slab is bare and stoichiometric. A learned potential (PET-OMat) chose its cut and starting positions, from which r²SCAN relaxed it, with its middle held. A reconstruction may have been missed, and no other thickness was tried."], "values": {"mean_surface_energy_J_per_m2": 0.99, "work_function_eV": [2.38, 2.55], "mean_tensile_surface_stress_averaged_over_directions_N_per_m": 1.0, "outer_atoms_move_out_from_slab_middle_A": [{"Ba": -0.17}, {"Ba": -0.13}]}, "structure": {"cell": {"a": 4.612, "c": 11.104}, "sites": [["Ba", "2g", 0, 0.5, 0.2544], ["In", "1a", 0, 0, 0], ["Ga", "1b", 0.5, 0.5, 0], ["Ga", "2g", 0, 0.5, 0.6272], ["Al", "1c", 0.5, 0.5, 0.5], ["Al", "1d", 0, 0, 0.5], ["Al", "2g", 0, 0.5, 0.8635]], "relaxed_in": "r²SCAN", "starting_structure": "a calculated one from the Alexandria database", "slab": {"atoms": 20, "thickness_A": 11.1, "surface_cell": {"a": 4.61, "b": 9.22, "gamma": 90.0}}}, "ground_state": {"method": "r²SCAN", "program": "dft", "energy_above_hull_meV_per_atom": 25, "magnetic_order": "none"}, "notes_on_the_results": {"notes": ["Another cut of this face gives 1.03 J/m², as the mean of its two sides."]}, "run_times": {"this_property": ["The learned potential PET-OMat, first guess at the structure, which DFT may not use (10 atoms): 8 s on 4 vCPUs (Intel Xeon).", "The learned potential PET-OMat, screening and relaxations of candidate slabs, 3 runs (at most 112 atoms): from 40 s (1 face) to 5.2 min (13 faces) on 16 vCPUs (AMD EPYC), summing to 6.6 min.", "r²SCAN relaxation in a fixed cell, 4 runs (cell with vacuum): from 20 s (10 atoms, 64 k-points, 4 steps) to 2.4 min (40 atoms, 18 k-points, 6 steps) on 16 vCPUs (Intel Xeon), summing to 4.4 min.", "r²SCAN single point, 7 runs: from 16 s (10 atoms, 864 k-points) to 88 s (40 atoms, 45 k-points, cell with vacuum) on 16 vCPUs (Intel Xeon), summing to 6.3 min.", "r²SCAN single point (10 atoms, 144 k-points, cell with vacuum): 60 s on 4 vCPUs (Intel Xeon).", "Together these used 4.7 vCPU-hours.", "These runs were for 4 cuts of its faces together."]}}